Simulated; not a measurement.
{"formula": "Mg2SiO4", "space_group": "Cmc2_1", "property": "point defect", "of": {"defect": "N on O's site", "site": ["O", "4a", 0, 0.0061, 0.253]}, "method": {"name": "r²SCAN supercell at one k-point, searched from several starting structures in PBEsol, relaxed in VASP, given its energies by single points in our DFT code, corrected for its size, and set against HSE06's band edges", "program": "VASP 6.6.1 for the supercells' structures, with our DFT code for their energies, our DFT code for the band edges and the permittivity, and pydefect 0.10.1 for the correction", "known_error": "Twenty-four acceptors' levels were 0.26 eV from measured ones on average, and mostly too deep; formation energies were 0.5 eV off for Schottky and Frenkel pairs, nearly all in halides, and a like calculation of neutral oxygen vacancies was 0.8 eV off. All those tests but the oxygen vacancies' had VASP's energies for the supercells, and not our DFT code's. The cells weren't relaxed again in our DFT code, which would usually change the energies only slightly. A capture's relaxation and emission peak are more sensitive to that."}, "notes": ["The remaining notes are on the crystal's structure and ground state.", "The gap in r²SCAN is typically 20 to 30% too narrow, by our tests."], "caution": "Some of these results are doubtful; see the notes after them.", "structure": {"cell": {"a": 2.765, "b": 9.376, "c": 9.366}, "sites": [["Mg", "4a", 0, 0.1091, 0], ["Mg", "4a", 0, 0.3613, 0.169], ["Si", "4a", 0, 0.373, 0.8143], ["O", "4a", 0, 0.0061, 0.253], ["O", "4a", 0, 0.2477, 0.361], ["O", "4a", 0, 0.2946, 0.642], ["O", "4a", 0, 0.4548, 0.9776]], "relaxed_in": "r²SCAN", "starting_structure": "a calculated one from the Materials Project"}, "values": {"host_band_gap_eV": 6.74, "stable_charges": [0, -1], "further_charges_may_be_stable": true, "transition_levels": [{"charges": "0/-1", "above_valence_band_eV": 2.54, "below_conduction_band_eV": 4.2}], "formation_energy_with_fermi_level_at_valence_band_top_eV": {"0": 1.94, "-1": 4.48}, "formation_energy_with_fermi_level_in_mid_gap_eV": 1.11, "growth_for_these_energies": {"favours_the_defect": "most", "chemical_potentials_from_elements_at_0_K_eV": {"N": -1.03, "O": -3.85}, "in_equilibrium_with": ["the phases into which the crystal would decompose, in its place", "N₂ gas at 1000 K and 1 bar", "solid Mg₁₄Si₅O₂₄", "solid MgSiO₃ from the Materials Project", "solid Si₃N₄ from the Materials Project"]}, "unpaired_electrons": {"0": 1, "-1": 0}, "capture_of_a_carrier": {"charge_before": 0, "captures": "electron", "zero_phonon_line_eV": 4.2, "relaxation_energy_eV": 1.77, "mean_phonon_energy_meV": 78, "huang_rhys_factor": null, "classical_barrier_to_nonradiative_capture_eV": null, "emission_peak_if_radiative_eV": 2.43, "emission_width_at_300_K_eV": 0.92}}, "ground_state": {"method": "r²SCAN", "program": "our DFT code", "energy_above_hull_meV_per_atom": 208, "magnetic_order": "none"}, "notes_on_the_results": {"notes": ["Charges from +1 to −1 were calculated, in a supercell of 112 atoms whose images lie 10.9 Å apart. There, at one mean-value k-point, away from Γ, VASP relaxed eleven defect structures with PBEsol, and then, with r²SCAN, the best at each charge that the defect held. A relaxation stops, often at its first step in the second functional, once it is predicted to gain under 4 meV more in the first or 8 meV in the second, and that gain is counted. One that runs out of steps may have up to 50 meV left. The size correction (after Kumagai and Oba) uses a static permittivity of 10.6 to 18.4 by axis. Of three sites it is on the one that is lowest at a charge of −1, by 1.07 and 1.42 eV in PBEsol. Its other charges were started only there, and on another site its levels may differ. Of the four sites that O has, only three were calculated.", "Aligned by the mean electrostatic potential, HSE06's valence-band top lies 0.91 eV below r²SCAN's, and its conduction-band bottom 0.12 eV above r²SCAN's, whose gap is 5.71 eV with the supercell's settings. Unless it is said below, a deep level stays put while those edges move, so its depth changes by that edge's shift.", "The formation energies and levels are from single points in our DFT code with r²SCAN, at the same k-point, on the structures that VASP relaxed: the perfect cell's and the defect's at charges of +1, 0 and −1. The elements' energies are our DFT code's too, as the chemical potentials are. The structures, the spins, the orbitals that decide which states count and the relaxation that follows a capture are VASP's. So are r²SCAN's own gap and band edges above, and the energy by which the perfect crystal traps a carrier, which therefore compares only roughly with the energies here.", "At a charge of −1, it has 2 Si at 1.82 Å and 4 Mg at 2.07 to 2.39 Å, where O had 2 Si at 1.88 Å and 4 Mg at 2.09 to 2.56 Å. At a charge of 0, with one unpaired electron and 70% of the atoms' spin on one N, it has 2 Si at 1.86 Å and 4 Mg at 2.13 to 2.65 Å, where O had 2 Si at 1.88 Å and 4 Mg at 2.09 to 2.56 Å. At a charge of +1, it has 2 Si at 1.86 Å and 4 Mg at 2.19 to 2.74 Å, where O had 2 Si at 1.88 Å and 4 Mg at 2.09 to 2.56 Å.", "Lower forms of this crystal don't count as competing phases. So where a listed phase is only such a form with defects in it, as judged by its atoms' distances to their neighbours, its energy is raised by this crystal's height above that form. These energies put the crystal 180 meV per atom above its competing phases of other formulas, so it is taken as level with them, which narrows the chemical potentials' range or fixes them.", "At a charge of 0 the defect can capture an electron from the conduction-band bottom, which frees 4.20 eV. The atoms then move, by 2.4 amu^½ Å in mass-weighted distance, and give 1.77 eV to phonons, so the emission peaks at 2.43 eV. Of that relaxation, 0.54 eV is the correction for the cell's size, mostly for the ions' polarisation beyond it. The motion and its forces are only those within the cell. By the forces that set off that motion, the phonons' mean energy is 78 meV. That makes the band 0.87 eV wide at half its height in the cold, and 0.92 eV at 300 K. The classical barrier to capture and the Huang–Rhys factor are too sensitive to the small forces that were left on the initial structure to be given. Any error in HSE06's gap passes into these energies. Stiff modes rule the phonons' mean energy, so a Huang–Rhys factor made from it would be a lower bound. The electron is taken from its band's edge, though by this method it first traps itself in this crystal, by 0.50 eV, which would lower the zero-phonon line by as much. In our tests in GaN, this method's emission peaks were 0.15 to 0.9 eV too low.", "At a charge of +1, but for the move of the valence-band top to HSE06's, holes are bound hardly more deeply than in the perfect crystal, if at all, and may lie on the host. So that charge isn't counted. Whether a charge more positive than 0 is stable isn't known, since that turns on an energy that this method can't give.", "These numbers aren't settled, and are only for information. With the Fermi level at the valence-band top, the formation energy came out at 1.31 eV at a charge of +1. Counted from the valence-band top, the runs put the level (+1/0) at 0.62 eV.", "N₂ and O₂ are taken as no richer than at 1000 K and 1 bar, and all else is at 0 K. With the Fermi level less than 2.26 eV below the conduction-band bottom its energy is below zero, so it would form until it had pushed the Fermi level back. No growth is in equilibrium with so unstable a crystal. Its own atoms' chemical potentials are on average 0.18 eV higher than those that are used, and one element's may be many times that, which would shift the formation energies, but not the levels.", "Only the nearest neighbours are listed, so longer bonds may be left out. HSE06 often makes so wide a gap too narrow, by a few tenths of an eV or, in the widest, by over 2 eV, so levels may lie further from one edge or both than is given, and one just inside the true gap may be missed. The edges' error also passes into the formation energies of charged states, and of those with a shallow or localised carrier.", "The remaining notes are on the crystal's structure and ground state.", "The crystal lies 208 meV per atom above another structure of this formula, a measured one (COD 9014297) in space group Pnma."]}, "run_times": {"this_property": ["Our DFT code, r²SCAN single point (14 atoms, 80 k-points): 11 s on 4 vCPUs (AMD EPYC).", "Our DFT code, HSE06 single point with band energies (14 atoms, 40 k-points, bands at 1 k-point): 22 s on 16 vCPUs (AMD EPYC).", "Our DFT code, r²SCAN single point with band energies (14 atoms, 225 k-points, bands at 4 k-points): 17 s on 4 vCPUs (AMD EPYC).", "Our DFT code, r²SCAN DFPT Γ-point phonons, permittivity and Born charges with their ground state (14 atoms, 80 k-points, further k-points of its own for the field's response): 29 s on 16 vCPUs (AMD EPYC).", "pydefect, finite-size charge corrections, 12 runs: 2 to 3 s each on 4 vCPUs (AMD EPYC), summing to 27 s.", "Our DFT code, r²SCAN single point, 4 runs (112 atoms, 1 k-point): from 20 s to 47 s (spin-polarised) on 4 vCPUs (Intel Xeon), summing to 2.1 min.", "Its runs, timed or not, include those on the perfect crystal, and any on an element, but not those behind its hull of competing phases."]}}